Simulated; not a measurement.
{"formula": "Hf2CoRh", "space_group": "P4/mmm", "property": "plasma frequency and Fermi velocity", "method": {"name": "r²SCAN", "program": "The DFT code and BoltzTraP2 26.3.1", "known_error": "In our tests on 28 metals, its plasma frequencies missed the measured ones by 13% in the median and were mostly too high, most of all in the magnets Fe and FeSn, at 1.7 and 2.6 times the measured."}, "notes": ["BoltzTraP2 interpolated the bands from 273 irreducible k-points. The sums over the Fermi surface are at 300 K, without spin–orbit coupling. The plasma frequency is Drude's, unscreened. All electrons are taken to have one mean free path λ, which isn't calculated. Correlations that make electrons heavier are left out.", "These are the figures of the magnetic order that is given, and can change much with that order.", "The remaining notes are on the crystal's structure and ground state.", "r²SCAN puts the magnetic metals Cr, Fe and Co too low in energy beside many of their compounds, so one that has been made can seem unstable, most of all where that element is among its competing phases.", "r²SCAN can give a metal moments that are too large, or that the real one lacks, and can choose the wrong order."], "values": {"plasma_frequency_eV": 5.12, "rms_fermi_velocity_1e5_m_per_s": 5.54, "resistivity_times_mean_free_path_1e-16_ohm_m2": 10.8, "lowest_plasma_frequency_eV": 4.65, "highest_plasma_frequency_eV": 5.94, "resistivity_times_mean_free_path_along_best_axis_1e-16_ohm_m2": 8.19, "resistivity_times_mean_free_path_along_worst_axis_1e-16_ohm_m2": 12.9, "spin_polarisation_of_current_percent": 30}, "structure": {"cell": {"a": 4.533, "c": 3.249}, "sites": [["Hf", "2e", 0, 0.5, 0.5], ["Co", "1a", 0, 0, 0], ["Rh", "1c", 0.5, 0.5, 0]], "relaxed_in": "r²SCAN", "starting_structure": "a calculated one from the Alexandria database"}, "ground_state": {"method": "r²SCAN", "program": "dft", "energy_above_hull_meV_per_atom": 38, "magnetic_order": "ferromagnetic"}, "notes_on_the_results": {"notes": ["The plasma frequency is 4.65 eV in the ab plane and 5.94 along c, with a root mean square of 5.12.", "The resistivity times λ is 12.9 × 10⁻¹⁶ Ω m² in the ab plane and 8.19 along c, with a harmonic mean of 10.8.", "The mean plasma frequency is 4.13 eV for the majority spin and 3.02 eV for the minority spin, which add in squares. In these sums the two spins have 0.37 and 0.17 states per eV and atom, with root-mean-square velocities of 5.39 and 5.85 × 10⁵ m/s. With one relaxation time, the current's spin polarisation is 30%, in favour of the majority spin."]}, "run_times": {"this_property": ["r²SCAN single point with band energies, 3 runs (4 atoms, 3,146 k-points, spin-polarised): from 24 s (bands at 117 k-points) to 29 s (bands at 320 k-points) on 16 vCPUs (Intel Xeon), summing to 81 s.", "BoltzTraP2, band interpolation and Boltzmann transport, 2 runs (4 atoms, 10 bands): 11 s (117 irreducible k-points) and 11 s (273 irreducible k-points) on 4 vCPUs (AMD EPYC).", "Together these used 23 vCPU-minutes."]}}